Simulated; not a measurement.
{"material": "amorphous Al₀.₆Be₀.₄O₁.₁₁N₀.₁₂ on 4H-SiC", "family": "amorphous insulators on GaN and silicon carbide", "design": {"channel": "4H-SiC", "host": "Al", "guest": "Be", "share": 0.4, "nitrogen": 0.1}, "what": "one periodic stack of amorphous Al₀.₆Be₀.₄O₁.₁₁N₀.₁₂ and 4H-SiC(0001), with two interfaces", "formula": "Al34Be23C120H24N8O74Si120", "method": "Quenched from the melt with the learned potential PET-MAD, and partly relaxed in r²SCAN with the channel's inner planes held. The barriers use this stack's line-up, HSE06 edges for the channel, and dielectric-dependent PBE0 edges for the vibrating glass. The channel is two mirrored halves, whose backs are capped with hydrogen and face each other across a gap.", "check_against_measurements": {"summary": "Barriers for holes were compared with 18 photoemission values from three groups, mostly of simple oxides on GaN. A change of insulator within one group's values was 0.63 eV off, against 1.03 eV for predicting no change, but among the metal oxides alone it was hardly better than predicting no change. Barriers for electrons failed the same check (1.6 eV off, no better than no change), and oxynitrides, the interface's own dipole and the other properties are unchecked.", "properties": {"barrier for holes": {"bar": "missed, with an error in a change of 0.63 eV, where 0.5 was allowed and predicting no change gives 1.03", "least_change_taken_as_resolved": "0.65 eV"}}, "failed": {"barrier for electrons": "an error in a change of 1.63 eV, against a bar of 0.50 and 1.60 for predicting no change"}}, "known_limit": "Against 12 measured cases on GaN and SiC, ten of this method's conduction edges were within about 0.8 eV, as often high as low. MgO's was about 3 eV too low, and that of an oxide of Al and Ti 1.5 eV too high. So a change in the barrier for electrons between insulators was no better than predicting none.", "caveats": ["By our own rule, a cell is partly crystallised if its cations' strongest Bragg peak is over half a perfect crystal's. Glassy ones have 0.15 to 0.4 of it, and some lie between.", "The hybrid's gaps of these glasses can miss those of real films by about 2 eV either way. Silica's is 9.9 eV against a measured 8.9 (Afanas'ev and Stesmans, 2000), and MgO's barriers on GaN are 2.3 eV for holes and 0.1 for electrons, against a measured 1.2 and 2.8 (Supardan and colleagues, 2019)."], "against_photoemission": "This very pair wasn't compared. In the check's Al₂O₃ on 4H-SiC, the insulator's conduction edge over the channel's valence edge is 0.82 eV below one group's measured value, and the barrier for holes is 0.71 eV above one group's measured value. Nitrogen moves the valence edge, and this design may miss by another amount.", "quench_ps": 13.8, "partly_crystallised": false, "strongest_bragg_peak_of_the_cations": 0.224, "barriers_ev": {"electrons": 1.154, "holes": 2.566}, "r2scan_gap_at_one_k_point_ev": 2.451, "largest_force_left_ev_angstrom": 0.074, "structure_from_learned_potential": {"lattice_angstrom": [[9.228, 5.328, 0.0], [-9.228, 5.328, 0.0], [0.0, 0.0, 44.774]], "sites_fractional": [["Si", 0.0021, 0.513, 0.6134], ["Si", 0.1751, 0.8386, 0.6105], ["Si", 0.0007, 0.9993, 0.6113], ["Si", 0.1594, 0.3375, 0.6117], ["Si", 0.3304, 0.6639, 0.6148], ["Si", 0.3354, 0.1725, 0.6112], ["Si", 0.4999, 0.5021, 0.612], ["Si", 0.6694, 0.8348, 0.6129], ["Si", 0.5019, 0.0047, 0.6121], ["Si", 0.6656, 0.3355, 0.6128], ["Si", 0.8361, 0.669, 0.6111], ["Si", 0.8336, 0.1745, 0.6119], ["C", 0.1711, 0.671, 0.5975], ["C", 0.3372, 0.0073, 0.5973], ["C", 0.1661, 0.1705, 0.5992], ["C", 0.3326, 0.5002, 0.5987], ["C", 0.5002, 0.8339, 0.6004], ["C", 0.501, 0.3373, 0.598], ["C", 0.6674, 0.6682, 0.5982], ["C", 0.8344, 0.004, 0.5987], ["C", 0.6667, 0.1701, 0.5981], ["C", 0.8316, 0.5013, 0.5985], ["C", 0.0039, 0.8349, 0.5974], ["C", 0.9975, 0.3409, 0.5976], ["Si", 0.1676, 0.6669, 0.5559], ["Si", 0.3341, 0.0012, 0.5554], ["Si", 0.1664, 0.1673, 0.556], ["Si", 0.333, 0.5002, 0.5562], ["Si", 0.4996, 0.833, 0.5568], ["Si", 0.5004, 0.3341, 0.5557], ["Si", 0.6666, 0.6667, 0.5558], ["Si", 0.8332, 0.0006, 0.5561], ["Si", 0.6668, 0.1675, 0.5558], ["Si", 0.8331, 0.4998, 0.5561], ["Si", 0.0006, 0.8332, 0.5555], ["Si", 0.9994, 0.3351, 0.5558], ["C", 0.1667, 0.5, 0.5419], ["C", 0.3333, 0.8333, 0.5419], ["C", 0.1667, 1.0, 0.5419], ["C", 0.3333, 0.3333, 0.5419], ["C", 0.5, 0.6667, 0.5419], ["C", 0.5, 0.1667, 0.5419], ["C", 0.6667, 0.5, 0.5419], ["C", 0.8333, 0.8333, 0.5419], ["C", 0.6667, 1.0, 0.5419], ["C", 0.8333, 0.3333, 0.5419], ["C", 0.0, 0.6667, 0.5419], ["C", 0.0, 0.1667, 0.5419], ["Si", 0.1667, 0.5, 0.4996], ["Si", 0.3333, 0.8333, 0.4996], ["Si", 0.1667, 1.0, 0.4996], ["Si", 0.3333, 0.3333, 0.4996], ["Si", 0.5, 0.6667, 0.4996], ["Si", 0.5, 0.1667, 0.4996], ["Si", 0.6667, 0.5, 0.4996], ["Si", 0.8333, 0.8333, 0.4996], ["Si", 0.6667, 1.0, 0.4996], ["Si", 0.8333, 0.3333, 0.4996], ["Si", 0.0, 0.6667, 0.4996], ["Si", 0.0, 0.1667, 0.4996], ["C", 0.1667, 0.6667, 0.4855], ["C", 0.3333, 0.0, 0.4855], ["C", 0.1667, 0.1667, 0.4855], ["C", 0.3333, 0.5, 0.4855], ["C", 0.5, 0.8333, 0.4855], ["C", 0.5, 0.3333, 0.4855], ["C", 0.6667, 0.6667, 0.4855], ["C", 0.8333, 0.0, 0.4855], ["C", 0.6667, 0.1667, 0.4855], ["C", 0.8333, 0.5, 0.4855], ["C", 0.0, 0.8333, 0.4855], ["C", 0.0, 0.3333, 0.4855], ["Si", 0.1667, 0.6667, 0.4433], ["Si", 0.3333, 0.0, 0.4433], ["Si", 0.1667, 0.1667, 0.4433], ["Si", 0.3333, 0.5, 0.4433], ["Si", 0.5, 0.8333, 0.4433], ["Si", 0.5, 0.3333, 0.4433], ["Si", 0.6667, 0.6667, 0.4433], ["Si", 0.8333, 0.0, 0.4433], ["Si", 0.6667, 0.1667, 0.4433], ["Si", 0.8333, 0.5, 0.4433], ["Si", 0.0, 0.8333, 0.4433], ["Si", 0.0, 0.3333, 0.4433], ["C", 1.0, 0.5, 0.4294], ["C", 0.1667, 0.8333, 0.4294], ["C", 0.0, 0.0, 0.4294], ["C", 0.1667, 0.3333, 0.4294], ["C", 0.3333, 0.6667, 0.4294], ["C", 0.3333, 0.1667, 0.4294], ["C", 0.5, 0.5, 0.4294], ["C", 0.6667, 0.8333, 0.4294], ["C", 0.5, 1.0, 0.4294], ["C", 0.6667, 0.3333, 0.4294], ["C", 0.8333, 0.6667, 0.4294], ["C", 0.8333, 0.1667, 0.4294], ["Si", 1.0, 0.5, 0.3871], ["Si", 0.1667, 0.8333, 0.3871], ["Si", 0.0, 0.0, 0.3871], ["Si", 0.1667, 0.3333, 0.3871], ["Si", 0.3333, 0.6667, 0.3871], ["Si", 0.3333, 0.1667, 0.3871], ["Si", 0.5, 0.5, 0.3871], ["Si", 0.6667, 0.8333, 0.3871], ["Si", 0.5, 1.0, 0.3871], ["Si", 0.6667, 0.3333, 0.3871], ["Si", 0.8333, 0.6667, 0.3871], ["Si", 0.8333, 0.1667, 0.3871], ["C", 0.1667, 0.6667, 0.373], ["C", 0.3333, 0.0, 0.373], ["C", 0.1667, 0.1667, 0.373], ["C", 0.3333, 0.5, 0.373], ["C", 0.5, 0.8333, 0.373], ["C", 0.5, 0.3333, 0.373], ["C", 0.6667, 0.6667, 0.373], ["C", 0.8333, 0.0, 0.373], ["C", 0.6667, 0.1667, 0.373], ["C", 0.8333, 0.5, 0.373], ["C", 0.0, 0.8333, 0.373], ["C", 0.0, 0.3333, 0.373], ["H", 0.1667, 0.6667, 0.3491], ["H", 0.3333, 0.0, 0.3491], ["H", 0.1667, 0.1667, 0.3491], ["H", 0.3333, 0.5, 0.3491], ["H", 0.5, 0.8333, 0.3491], ["H", 0.5, 0.3333, 0.3491], ["H", 0.6667, 0.6667, 0.3491], ["H", 0.8333, 0.0, 0.3491], ["H", 0.6667, 0.1667, 0.3491], ["H", 0.8333, 0.5, 0.3491], ["H", 0.0, 0.8333, 0.3491], ["H", 0.0, 0.3333, 0.3491], ["Si", 0.9971, 0.5, 0.0003], ["Si", 0.1626, 0.8335, 0.0013], ["Si", 0.9979, 0.999, 0.0019], ["Si", 0.1634, 0.337, 0.0005], ["Si", 0.3342, 0.6725, 0.0009], ["Si", 0.33, 0.1704, 0.9991], ["Si", 0.4982, 0.5031, 0.9982], ["Si", 0.6683, 0.8359, 0.9984], ["Si", 0.5019, 0.0046, 0.9999], ["Si", 0.664, 0.3348, 0.9975], ["Si", 0.8298, 0.6651, 0.9992], ["Si", 0.8366, 0.1677, 0.9993], ["C", 0.1663, 0.6693, 0.0144], ["C", 0.3321, 0.0025, 0.0125], ["C", 0.1644, 0.1679, 0.0141], ["C", 0.3327, 0.5044, 0.0136], ["C", 0.5013, 0.8372, 0.0136], ["C", 0.497, 0.3342, 0.0134], ["C", 0.6651, 0.6681, 0.0132], ["C", 0.8331, 0.0003, 0.0145], ["C", 0.6679, 0.1694, 0.0127], ["C", 0.8305, 0.4997, 0.0136], ["C", 0.9976, 0.8323, 0.0144], ["C", 0.998, 0.3349, 0.0143], ["Si", 0.1666, 0.6669, 0.0566], ["Si", 0.3336, 0.001, 0.0559], ["Si", 0.1666, 0.1673, 0.0563], ["Si", 0.3338, 0.501, 0.056], ["Si", 0.5008, 0.834, 0.0561], ["Si", 0.4997, 0.3337, 0.0555], ["Si", 0.6662, 0.6666, 0.0555], ["Si", 0.833, 0.9998, 0.0563], ["Si", 0.6671, 0.1676, 0.0556], ["Si", 0.832, 0.4994, 0.0557], ["Si", 0.999, 0.8325, 0.0566], ["Si", 0.9993, 0.3334, 0.0563], ["C", 0.1667, 0.5, 0.0702], ["C", 0.3333, 0.8333, 0.0702], ["C", 0.1667, 1.0, 0.0702], ["C", 0.3333, 0.3333, 0.0702], ["C", 0.5, 0.6667, 0.0702], ["C", 0.5, 0.1667, 0.0702], ["C", 0.6667, 0.5, 0.0702], ["C", 0.8333, 0.8333, 0.0702], ["C", 0.6667, 1.0, 0.0702], ["C", 0.8333, 0.3333, 0.0702], ["C", 0.0, 0.6667, 0.0702], ["C", 0.0, 0.1667, 0.0702], ["Si", 0.1667, 0.5, 0.1125], ["Si", 0.3333, 0.8333, 0.1125], ["Si", 0.1667, 1.0, 0.1125], ["Si", 0.3333, 0.3333, 0.1125], ["Si", 0.5, 0.6667, 0.1125], ["Si", 0.5, 0.1667, 0.1125], ["Si", 0.6667, 0.5, 0.1125], ["Si", 0.8333, 0.8333, 0.1125], ["Si", 0.6667, 1.0, 0.1125], ["Si", 0.8333, 0.3333, 0.1125], ["Si", 0.0, 0.6667, 0.1125], ["Si", 0.0, 0.1667, 0.1125], ["C", 0.1667, 0.6667, 0.1266], ["C", 0.3333, 0.0, 0.1266], ["C", 0.1667, 0.1667, 0.1266], ["C", 0.3333, 0.5, 0.1266], ["C", 0.5, 0.8333, 0.1266], ["C", 0.5, 0.3333, 0.1266], ["C", 0.6667, 0.6667, 0.1266], ["C", 0.8333, 0.0, 0.1266], ["C", 0.6667, 0.1667, 0.1266], ["C", 0.8333, 0.5, 0.1266], ["C", 0.0, 0.8333, 0.1266], ["C", 0.0, 0.3333, 0.1266], ["Si", 0.1667, 0.6667, 0.1687], ["Si", 0.3333, 0.0, 0.1687], ["Si", 0.1667, 0.1667, 0.1687], ["Si", 0.3333, 0.5, 0.1687], ["Si", 0.5, 0.8333, 0.1687], ["Si", 0.5, 0.3333, 0.1687], ["Si", 0.6667, 0.6667, 0.1687], ["Si", 0.8333, 0.0, 0.1687], ["Si", 0.6667, 0.1667, 0.1687], ["Si", 0.8333, 0.5, 0.1687], ["Si", 0.0, 0.8333, 0.1687], ["Si", 0.0, 0.3333, 0.1687], ["C", 1.0, 0.5, 0.1826], ["C", 0.1667, 0.8333, 0.1826], ["C", 0.0, 0.0, 0.1826], ["C", 0.1667, 0.3333, 0.1826], ["C", 0.3333, 0.6667, 0.1826], ["C", 0.3333, 0.1667, 0.1826], ["C", 0.5, 0.5, 0.1826], ["C", 0.6667, 0.8333, 0.1826], ["C", 0.5, 1.0, 0.1826], ["C", 0.6667, 0.3333, 0.1826], ["C", 0.8333, 0.6667, 0.1826], ["C", 0.8333, 0.1667, 0.1826], ["Si", 1.0, 0.5, 0.2249], ["Si", 0.1667, 0.8333, 0.2249], ["Si", 0.0, 0.0, 0.2249], ["Si", 0.1667, 0.3333, 0.2249], ["Si", 0.3333, 0.6667, 0.2249], ["Si", 0.3333, 0.1667, 0.2249], ["Si", 0.5, 0.5, 0.2249], ["Si", 0.6667, 0.8333, 0.2249], ["Si", 0.5, 1.0, 0.2249], ["Si", 0.6667, 0.3333, 0.2249], ["Si", 0.8333, 0.6667, 0.2249], ["Si", 0.8333, 0.1667, 0.2249], ["C", 0.1667, 0.6667, 0.239], ["C", 0.3333, 0.0, 0.239], ["C", 0.1667, 0.1667, 0.239], ["C", 0.3333, 0.5, 0.239], ["C", 0.5, 0.8333, 0.239], ["C", 0.5, 0.3333, 0.239], ["C", 0.6667, 0.6667, 0.239], ["C", 0.8333, 0.0, 0.239], ["C", 0.6667, 0.1667, 0.239], ["C", 0.8333, 0.5, 0.239], ["C", 0.0, 0.8333, 0.239], ["C", 0.0, 0.3333, 0.239], ["H", 0.1667, 0.6667, 0.2629], ["H", 0.3333, 0.0, 0.2629], ["H", 0.1667, 0.1667, 0.2629], ["H", 0.3333, 0.5, 0.2629], ["H", 0.5, 0.8333, 0.2629], ["H", 0.5, 0.3333, 0.2629], ["H", 0.6667, 0.6667, 0.2629], ["H", 0.8333, 0.0, 0.2629], ["H", 0.6667, 0.1667, 0.2629], ["H", 0.8333, 0.5, 0.2629], ["H", 0.0, 0.8333, 0.2629], ["H", 0.0, 0.3333, 0.2629], ["O", 0.0091, 0.3303, 0.9117], ["N", 0.8547, 0.8633, 0.6967], ["O", 0.9889, 0.7423, 0.7484], ["O", 0.8061, 0.0572, 0.7411], ["Al", 0.722, 0.5716, 0.8143], ["O", 0.4841, 0.201, 0.8123], ["Al", 0.6534, 0.1385, 0.677], ["O", 0.0169, 0.5157, 0.9644], ["O", 0.1576, 0.6458, 0.911], ["O", 0.8464, 0.6808, 0.648], ["O", 0.1175, 0.749, 0.7945], ["O", 0.9051, 0.3059, 0.7669], ["Al", 0.3832, 0.0823, 0.8748], ["Al", 0.632, 0.2593, 0.7899], ["O", 0.9026, 0.0347, 0.9076], ["Be", 0.1822, 0.707, 0.6641], ["O", 0.6482, 0.3304, 0.6499], ["Al", 0.1574, 0.3344, 0.7109], ["O", 0.1256, 0.9697, 0.9169], ["N", 0.3069, 0.6365, 0.653], ["O", 0.1871, 0.9832, 0.6951], ["N", 0.6551, 0.3367, 0.9594], ["O", 0.1454, 0.8237, 0.9631], ["Be", 0.4455, 0.3991, 0.7257], ["Al", 0.1583, 0.6674, 0.9487], ["O", 0.6926, 0.005, 0.6911], ["O", 0.121, 0.5383, 0.8613], ["Al", 0.5671, 0.1697, 0.9387], ["N", 0.014, 0.1646, 0.6951], ["O", 0.7665, 0.2859, 0.7045], ["Al", 0.5642, 0.7158, 0.7412], ["Be", 0.3119, 0.3385, 0.8727], ["O", 0.3985, 0.9193, 0.8006], ["Be", 0.0659, 0.9028, 0.948], ["Be", 0.8372, 0.8195, 0.6609], ["Al", 0.5079, 0.8437, 0.9455], ["O", 0.7507, 0.7775, 0.7508], ["O", 0.894, 0.0322, 0.8007], ["O", 0.9817, 0.7091, 0.8783], ["O", 0.6762, 0.7414, 0.8692], ["Be", 0.9806, 0.2207, 0.6646], ["O", 0.2962, 0.2979, 0.7956], ["O", 0.5576, 0.5819, 0.8115], ["Be", 0.2368, 0.8979, 0.8037], ["O", 0.6965, 0.1668, 0.9136], ["Al", 0.0715, 0.8969, 0.881], ["Be", 0.1341, 0.4901, 0.6626], ["Be", 0.9751, 0.7342, 0.7828], ["O", 0.5169, 0.0551, 0.8604], ["Al", 0.3221, 0.3482, 0.9481], ["N", 0.5801, 0.1537, 0.7531], ["O", 0.2773, 0.887, 0.746], ["O", 0.0576, 0.0316, 0.7579], ["O", 0.8462, 0.5794, 0.7005], ["Al", 0.986, 0.9434, 0.8173], ["Be", 0.1118, 0.4043, 0.8449], ["Al", 0.4524, 0.9572, 0.761], ["O", 0.1284, 0.586, 0.7503], ["O", 0.682, 0.5392, 0.9072], ["O", 0.1741, 0.7328, 0.6984], ["O", 0.2106, 0.8546, 0.6469], ["Al", 0.1516, 0.7056, 0.8749], ["Be", 0.0482, 0.4789, 0.8962], ["O", 0.9893, 0.9803, 0.964], ["O", 0.7309, 0.4499, 0.7903], ["Be", 0.8433, 0.0403, 0.707], ["Al", 0.8556, 0.7288, 0.7232], ["Al", 0.8075, 0.9242, 0.8741], ["Al", 0.5641, 0.9901, 0.8281], ["Al", 0.1115, 0.4464, 0.775], ["O", 0.6887, 0.8203, 0.6491], ["O", 0.251, 0.2597, 0.9127], ["O", 0.2332, 0.8996, 0.8683], ["Al", 0.767, 0.203, 0.7399], ["O", 0.3287, 0.2015, 0.8602], ["O", 0.3129, 0.1741, 0.9615], ["O", 0.8538, 0.1591, 0.9633], ["O", 0.4987, 0.8132, 0.7628], ["O", 0.8233, 0.6588, 0.9626], ["Al", 0.5001, 0.3363, 0.6694], ["O", 0.9738, 0.9524, 0.8574], ["O", 0.4939, 0.4899, 0.6499], ["O", 0.3486, 0.178, 0.6491], ["N", 0.671, 0.8543, 0.9602], ["O", 0.4801, 0.5273, 0.7502], ["O", 0.5747, 0.3895, 0.7063], ["Al", 0.6655, 0.5103, 0.946], ["Al", 0.8726, 0.9649, 0.7617], ["Al", 0.4136, 0.574, 0.6762], ["O", 0.7265, 0.0163, 0.8594], ["O", 0.1781, 0.0081, 0.8129], ["O", 0.9909, 0.9767, 0.6476], ["Al", 0.4069, 0.4878, 0.7868], ["O", 0.4425, 0.5023, 0.8681], ["O", 0.5094, 0.8696, 0.9078], ["Be", 0.142, 0.7346, 0.7596], ["O", 0.1724, 0.3399, 0.9645], ["Be", 0.7362, 0.4176, 0.7053], ["O", 0.7027, 0.1448, 0.8082], ["O", 0.4186, 0.1266, 0.913], ["Al", 0.8442, 0.0047, 0.9469], ["O", 0.0466, 0.3539, 0.8129], ["O", 0.3349, 0.7038, 0.9628], ["O", 0.5, 0.7951, 0.8272], ["O", 0.3632, 0.2352, 0.7391], ["O", 0.1256, 0.3381, 0.6479], ["O", 0.3435, 0.4078, 0.6979], ["N", 0.494, 0.4958, 0.9598], ["Be", 0.1934, 0.8662, 0.7162], ["Be", 0.611, 0.5643, 0.8783], ["Be", 0.9071, 0.5949, 0.6679], ["O", 0.503, 0.0053, 0.9619], ["Al", 0.6171, 0.0246, 0.888], ["O", 0.5402, 0.7109, 0.701], ["Al", 0.2115, 0.2002, 0.7609], ["O", 0.4791, 0.1237, 0.6946], ["O", 0.1668, 0.3377, 0.7507], ["O", 0.5026, 0.0228, 0.6487], ["Al", 0.3258, 0.1881, 0.8207], ["Be", 0.4818, 0.1927, 0.7276], ["O", 0.8326, 0.1861, 0.6488], ["N", 0.0178, 0.5489, 0.6512], ["Be", 0.8508, 0.3021, 0.9132], ["O", 0.8789, 0.4368, 0.8957], ["Al", 0.0406, 0.0109, 0.6872], ["Al", 0.8853, 0.2015, 0.8002], ["Be", 0.1365, 0.5943, 0.7164], ["Al", 0.5246, 0.6612, 0.8443], ["Be", 0.6659, 0.8506, 0.6839], ["Al", 0.8169, 0.5452, 0.8831], ["O", 0.3019, 0.5725, 0.7928], ["O", 0.1477, 0.3003, 0.8642], ["O", 0.8779, 0.7573, 0.806], ["O", 0.7088, 0.5257, 0.8524], ["Al", 0.0706, 0.2196, 0.8995], ["Be", 0.4079, 0.7478, 0.7958], ["Al", 0.3352, 0.0185, 0.669], ["Be", 0.2755, 0.1194, 0.9261], ["O", 0.1298, 0.4717, 0.6976]]}, "structure_after_r2scan": {"lattice_angstrom": [[9.228, 5.328, 0.0], [-9.228, 5.328, 0.0], [0.0, 0.0, 44.774]], "sites_fractional": [["Si", 0.0027, 0.5093, 0.6137], ["Si", 0.1754, 0.8367, 0.6106], ["Si", 0.0012, 0.9968, 0.6116], ["Si", 0.1602, 0.3344, 0.6114], ["Si", 0.3315, 0.6631, 0.6139], ["Si", 0.3365, 0.1705, 0.6117], ["Si", 0.4989, 0.5012, 0.6117], ["Si", 0.6706, 0.8322, 0.613], ["Si", 0.5036, 0.0035, 0.6118], ["Si", 0.6646, 0.3354, 0.6134], ["Si", 0.8367, 0.6671, 0.6112], ["Si", 0.833, 0.171, 0.612], ["C", 0.1704, 0.6691, 0.5973], ["C", 0.3378, 0.0056, 0.5974], ["C", 0.167, 0.168, 0.5994], ["C", 0.3322, 0.4986, 0.5982], ["C", 0.502, 0.8332, 0.6001], ["C", 0.5004, 0.336, 0.598], ["C", 0.6679, 0.6663, 0.5981], ["C", 0.8349, 0.0019, 0.5988], ["C", 0.6675, 0.1701, 0.5983], ["C", 0.8324, 0.4995, 0.5987], ["C", 0.0043, 0.8334, 0.5975], ["C", 0.9977, 0.3377, 0.5977], ["Si", 0.1672, 0.6666, 0.5558], ["Si", 0.3342, 0.0011, 0.5555], ["Si", 0.1667, 0.1669, 0.5561], ["Si", 0.3328, 0.4998, 0.556], ["Si", 0.5002, 0.8329, 0.5567], ["Si", 0.5001, 0.3338, 0.5558], ["Si", 0.6666, 0.6663, 0.5559], ["Si", 0.8333, 0.0002, 0.5562], ["Si", 0.6671, 0.1677, 0.556], ["Si", 0.8332, 0.4993, 0.5562], ["Si", 0.0008, 0.8329, 0.5556], ["Si", 0.9993, 0.3346, 0.5559], ["C", 0.1667, 0.5, 0.5419], ["C", 0.3333, 0.8333, 0.5419], ["C", 0.1667, 1.0, 0.5419], ["C", 0.3333, 0.3333, 0.5419], ["C", 0.5, 0.6667, 0.5419], ["C", 0.5, 0.1667, 0.5419], ["C", 0.6667, 0.5, 0.5419], ["C", 0.8333, 0.8333, 0.5419], ["C", 0.6667, 1.0, 0.5419], ["C", 0.8333, 0.3333, 0.5419], ["C", 0.0, 0.6667, 0.5419], ["C", 0.0, 0.1667, 0.5419], ["Si", 0.1667, 0.5, 0.4996], ["Si", 0.3333, 0.8333, 0.4996], ["Si", 0.1667, 1.0, 0.4996], ["Si", 0.3333, 0.3333, 0.4996], ["Si", 0.5, 0.6667, 0.4996], ["Si", 0.5, 0.1667, 0.4996], ["Si", 0.6667, 0.5, 0.4996], ["Si", 0.8333, 0.8333, 0.4996], ["Si", 0.6667, 1.0, 0.4996], ["Si", 0.8333, 0.3333, 0.4996], ["Si", 0.0, 0.6667, 0.4996], ["Si", 0.0, 0.1667, 0.4996], ["C", 0.1667, 0.6667, 0.4855], ["C", 0.3333, 0.0, 0.4855], ["C", 0.1667, 0.1667, 0.4855], ["C", 0.3333, 0.5, 0.4855], ["C", 0.5, 0.8333, 0.4855], ["C", 0.5, 0.3333, 0.4855], ["C", 0.6667, 0.6667, 0.4855], ["C", 0.8333, 0.0, 0.4855], ["C", 0.6667, 0.1667, 0.4855], ["C", 0.8333, 0.5, 0.4855], ["C", 0.0, 0.8333, 0.4855], ["C", 0.0, 0.3333, 0.4855], ["Si", 0.1667, 0.6667, 0.4433], ["Si", 0.3333, 0.0, 0.4433], ["Si", 0.1667, 0.1667, 0.4433], ["Si", 0.3333, 0.5, 0.4433], ["Si", 0.5, 0.8333, 0.4433], ["Si", 0.5, 0.3333, 0.4433], ["Si", 0.6667, 0.6667, 0.4433], ["Si", 0.8333, 0.0, 0.4433], ["Si", 0.6667, 0.1667, 0.4433], ["Si", 0.8333, 0.5, 0.4433], ["Si", 0.0, 0.8333, 0.4433], ["Si", 0.0, 0.3333, 0.4433], ["C", 1.0, 0.5, 0.4294], ["C", 0.1667, 0.8333, 0.4294], ["C", 0.0, 0.0, 0.4294], ["C", 0.1667, 0.3333, 0.4294], ["C", 0.3333, 0.6667, 0.4294], ["C", 0.3333, 0.1667, 0.4294], ["C", 0.5, 0.5, 0.4294], ["C", 0.6667, 0.8333, 0.4294], ["C", 0.5, 1.0, 0.4294], ["C", 0.6667, 0.3333, 0.4294], ["C", 0.8333, 0.6667, 0.4294], ["C", 0.8333, 0.1667, 0.4294], ["Si", 1.0, 0.5, 0.3871], ["Si", 0.1667, 0.8333, 0.3871], ["Si", 0.0, 0.0, 0.3871], ["Si", 0.1667, 0.3333, 0.3871], ["Si", 0.3333, 0.6667, 0.3871], ["Si", 0.3333, 0.1667, 0.3871], ["Si", 0.5, 0.5, 0.3871], ["Si", 0.6667, 0.8333, 0.3871], ["Si", 0.5, 1.0, 0.3871], ["Si", 0.6667, 0.3333, 0.3871], ["Si", 0.8333, 0.6667, 0.3871], ["Si", 0.8333, 0.1667, 0.3871], ["C", 0.1667, 0.6667, 0.373], ["C", 0.3333, 0.0, 0.373], ["C", 0.1667, 0.1667, 0.373], ["C", 0.3333, 0.5, 0.373], ["C", 0.5, 0.8333, 0.373], ["C", 0.5, 0.3333, 0.373], ["C", 0.6667, 0.6667, 0.373], ["C", 0.8333, 0.0, 0.373], ["C", 0.6667, 0.1667, 0.373], ["C", 0.8333, 0.5, 0.373], ["C", 0.0, 0.8333, 0.373], ["C", 0.0, 0.3333, 0.373], ["H", 0.1667, 0.6667, 0.3491], ["H", 0.3333, 0.0, 0.3491], ["H", 0.1667, 0.1667, 0.3491], ["H", 0.3333, 0.5, 0.3491], ["H", 0.5, 0.8333, 0.3491], ["H", 0.5, 0.3333, 0.3491], ["H", 0.6667, 0.6667, 0.3491], ["H", 0.8333, 0.0, 0.3491], ["H", 0.6667, 0.1667, 0.3491], ["H", 0.8333, 0.5, 0.3491], ["H", 0.0, 0.8333, 0.3491], ["H", 0.0, 0.3333, 0.3491], ["Si", 0.9966, 0.4967, 0.0004], ["Si", 0.1619, 0.8298, 0.0014], ["Si", 0.9977, 0.9958, 0.0019], ["Si", 0.1636, 0.3339, 0.0003], ["Si", 0.333, 0.6687, 0.0013], ["Si", 0.3294, 0.1662, 0.9992], ["Si", 0.4973, 0.4987, 0.9982], ["Si", 0.6675, 0.8322, 0.9987], ["Si", 0.5011, 0.0005, 0.0001], ["Si", 0.6634, 0.3296, 0.9977], ["Si", 0.8287, 0.6613, 0.9994], ["Si", 0.8365, 0.1641, 0.9993], ["C", 0.1654, 0.6661, 0.0145], ["C", 0.3315, 0.9991, 0.0125], ["C", 0.1641, 0.1649, 0.014], ["C", 0.3322, 0.5014, 0.0137], ["C", 0.5003, 0.8338, 0.0139], ["C", 0.4967, 0.3306, 0.0135], ["C", 0.6643, 0.6648, 0.0135], ["C", 0.833, 0.9974, 0.0146], ["C", 0.6677, 0.1653, 0.0129], ["C", 0.83, 0.4962, 0.0137], ["C", 0.997, 0.8292, 0.0143], ["C", 0.9978, 0.3319, 0.0142], ["Si", 0.1663, 0.6664, 0.0566], ["Si", 0.3333, 0.0004, 0.0559], ["Si", 0.1664, 0.1667, 0.0562], ["Si", 0.3337, 0.5005, 0.056], ["Si", 0.5006, 0.8334, 0.0562], ["Si", 0.4995, 0.333, 0.0556], ["Si", 0.6659, 0.666, 0.0556], ["Si", 0.8331, 0.9993, 0.0563], ["Si", 0.6672, 0.1669, 0.0556], ["Si", 0.8319, 0.4987, 0.0558], ["Si", 0.9988, 0.832, 0.0565], ["Si", 0.9992, 0.3328, 0.0562], ["C", 0.1667, 0.5, 0.0702], ["C", 0.3333, 0.8333, 0.0702], ["C", 0.1667, 1.0, 0.0702], ["C", 0.3333, 0.3333, 0.0702], ["C", 0.5, 0.6667, 0.0702], ["C", 0.5, 0.1667, 0.0702], ["C", 0.6667, 0.5, 0.0702], ["C", 0.8333, 0.8333, 0.0702], ["C", 0.6667, 1.0, 0.0702], ["C", 0.8333, 0.3333, 0.0702], ["C", 0.0, 0.6667, 0.0702], ["C", 0.0, 0.1667, 0.0702], ["Si", 0.1667, 0.5, 0.1125], ["Si", 0.3333, 0.8333, 0.1125], ["Si", 0.1667, 1.0, 0.1125], ["Si", 0.3333, 0.3333, 0.1125], ["Si", 0.5, 0.6667, 0.1125], ["Si", 0.5, 0.1667, 0.1125], ["Si", 0.6667, 0.5, 0.1125], ["Si", 0.8333, 0.8333, 0.1125], ["Si", 0.6667, 1.0, 0.1125], ["Si", 0.8333, 0.3333, 0.1125], ["Si", 0.0, 0.6667, 0.1125], ["Si", 0.0, 0.1667, 0.1125], ["C", 0.1667, 0.6667, 0.1266], ["C", 0.3333, 0.0, 0.1266], ["C", 0.1667, 0.1667, 0.1266], ["C", 0.3333, 0.5, 0.1266], ["C", 0.5, 0.8333, 0.1266], ["C", 0.5, 0.3333, 0.1266], ["C", 0.6667, 0.6667, 0.1266], ["C", 0.8333, 0.0, 0.1266], ["C", 0.6667, 0.1667, 0.1266], ["C", 0.8333, 0.5, 0.1266], ["C", 0.0, 0.8333, 0.1266], ["C", 0.0, 0.3333, 0.1266], ["Si", 0.1667, 0.6667, 0.1687], ["Si", 0.3333, 0.0, 0.1687], ["Si", 0.1667, 0.1667, 0.1687], ["Si", 0.3333, 0.5, 0.1687], ["Si", 0.5, 0.8333, 0.1687], ["Si", 0.5, 0.3333, 0.1687], ["Si", 0.6667, 0.6667, 0.1687], ["Si", 0.8333, 0.0, 0.1687], ["Si", 0.6667, 0.1667, 0.1687], ["Si", 0.8333, 0.5, 0.1687], ["Si", 0.0, 0.8333, 0.1687], ["Si", 0.0, 0.3333, 0.1687], ["C", 1.0, 0.5, 0.1826], ["C", 0.1667, 0.8333, 0.1826], ["C", 0.0, 0.0, 0.1826], ["C", 0.1667, 0.3333, 0.1826], ["C", 0.3333, 0.6667, 0.1826], ["C", 0.3333, 0.1667, 0.1826], ["C", 0.5, 0.5, 0.1826], ["C", 0.6667, 0.8333, 0.1826], ["C", 0.5, 1.0, 0.1826], ["C", 0.6667, 0.3333, 0.1826], ["C", 0.8333, 0.6667, 0.1826], ["C", 0.8333, 0.1667, 0.1826], ["Si", 1.0, 0.5, 0.2249], ["Si", 0.1667, 0.8333, 0.2249], ["Si", 0.0, 0.0, 0.2249], ["Si", 0.1667, 0.3333, 0.2249], ["Si", 0.3333, 0.6667, 0.2249], ["Si", 0.3333, 0.1667, 0.2249], ["Si", 0.5, 0.5, 0.2249], ["Si", 0.6667, 0.8333, 0.2249], ["Si", 0.5, 1.0, 0.2249], ["Si", 0.6667, 0.3333, 0.2249], ["Si", 0.8333, 0.6667, 0.2249], ["Si", 0.8333, 0.1667, 0.2249], ["C", 0.1667, 0.6667, 0.239], ["C", 0.3333, 0.0, 0.239], ["C", 0.1667, 0.1667, 0.239], ["C", 0.3333, 0.5, 0.239], ["C", 0.5, 0.8333, 0.239], ["C", 0.5, 0.3333, 0.239], ["C", 0.6667, 0.6667, 0.239], ["C", 0.8333, 0.0, 0.239], ["C", 0.6667, 0.1667, 0.239], ["C", 0.8333, 0.5, 0.239], ["C", 0.0, 0.8333, 0.239], ["C", 0.0, 0.3333, 0.239], ["H", 0.1667, 0.6667, 0.2629], ["H", 0.3333, 0.0, 0.2629], ["H", 0.1667, 0.1667, 0.2629], ["H", 0.3333, 0.5, 0.2629], ["H", 0.5, 0.8333, 0.2629], ["H", 0.5, 0.3333, 0.2629], ["H", 0.6667, 0.6667, 0.2629], ["H", 0.8333, 0.0, 0.2629], ["H", 0.6667, 0.1667, 0.2629], ["H", 0.8333, 0.5, 0.2629], ["H", 0.0, 0.8333, 0.2629], ["H", 0.0, 0.3333, 0.2629], ["O", 0.0091, 0.3124, 0.9119], ["N", 0.8625, 0.8533, 0.6973], ["O", 0.9808, 0.7133, 0.7499], ["O", 0.806, 0.0361, 0.7405], ["Al", 0.718, 0.5435, 0.8153], ["O", 0.4787, 0.1738, 0.812], ["Al", 0.65, 0.1191, 0.6782], ["O", 0.0164, 0.5109, 0.9646], ["O", 0.1597, 0.6311, 0.9113], ["O", 0.8486, 0.676, 0.6481], ["O", 0.1131, 0.7189, 0.7948], ["O", 0.9075, 0.2843, 0.7665], ["Al", 0.3829, 0.064, 0.8748], ["Al", 0.6303, 0.2328, 0.7909], ["O", 0.8979, 0.0174, 0.9075], ["Be", 0.1883, 0.7022, 0.6635], ["O", 0.6441, 0.3353, 0.6501], ["Al", 0.1667, 0.317, 0.71], ["O", 0.1257, 0.9604, 0.9167], ["N", 0.3075, 0.6355, 0.6517], ["O", 0.1923, 0.9744, 0.6954], ["N", 0.6544, 0.328, 0.9596], ["O", 0.1438, 0.8172, 0.9631], ["Be", 0.4535, 0.3777, 0.726], ["Al", 0.1579, 0.6606, 0.9487], ["O", 0.6895, 0.9862, 0.6913], ["O", 0.1163, 0.5183, 0.8618], ["Al", 0.5681, 0.1612, 0.9386], ["N", 0.0137, 0.1545, 0.6948], ["O", 0.7661, 0.2681, 0.7048], ["Al", 0.5638, 0.6954, 0.7409], ["Be", 0.3093, 0.3179, 0.8722], ["O", 0.3943, 0.892, 0.8011], ["Be", 0.0662, 0.898, 0.9481], ["Be", 0.8387, 0.8132, 0.6615], ["Al", 0.5062, 0.8358, 0.946], ["O", 0.7501, 0.7574, 0.7503], ["O", 0.8968, 0.0093, 0.7999], ["O", 0.9812, 0.6929, 0.8791], ["O", 0.6734, 0.7196, 0.8692], ["Be", 0.98, 0.2103, 0.6642], ["O", 0.2932, 0.2732, 0.7952], ["O", 0.5545, 0.5543, 0.8115], ["Be", 0.2322, 0.8693, 0.8036], ["O", 0.6964, 0.1531, 0.9139], ["Al", 0.072, 0.8811, 0.8812], ["Be", 0.1409, 0.4861, 0.6613], ["Be", 0.9664, 0.6989, 0.7842], ["O", 0.5161, 0.0363, 0.8604], ["Al", 0.3213, 0.3406, 0.9478], ["N", 0.5811, 0.1296, 0.754], ["O", 0.2749, 0.8691, 0.747], ["O", 0.0595, 0.0141, 0.755], ["O", 0.8477, 0.5658, 0.7], ["Al", 0.9811, 0.9156, 0.8176], ["Be", 0.1093, 0.3856, 0.8448], ["Al", 0.4508, 0.9336, 0.7618], ["O", 0.1314, 0.5668, 0.7492], ["O", 0.6813, 0.5247, 0.9077], ["O", 0.1869, 0.7258, 0.6983], ["O", 0.2131, 0.85, 0.6469], ["Al", 0.1501, 0.6874, 0.8752], ["Be", 0.0481, 0.4625, 0.8971], ["O", 0.9883, 0.9744, 0.9641], ["O", 0.7315, 0.4229, 0.7918], ["Be", 0.8422, 0.017, 0.7064], ["Al", 0.8592, 0.7133, 0.7232], ["Al", 0.8035, 0.9023, 0.8743], ["Al", 0.5652, 0.966, 0.829], ["Al", 0.1115, 0.4258, 0.7744], ["O", 0.6898, 0.8144, 0.6492], ["O", 0.2515, 0.2479, 0.9125], ["O", 0.2328, 0.8813, 0.8691], ["Al", 0.7674, 0.182, 0.7398], ["O", 0.323, 0.1784, 0.8598], ["O", 0.311, 0.1669, 0.9615], ["O", 0.8539, 0.1526, 0.9634], ["O", 0.4958, 0.7893, 0.7628], ["O", 0.82, 0.6514, 0.963], ["Al", 0.4931, 0.3439, 0.6699], ["O", 0.9702, 0.9315, 0.8576], ["O", 0.4877, 0.4911, 0.6493], ["O", 0.3512, 0.1737, 0.6498], ["N", 0.6695, 0.8487, 0.9607], ["O", 0.4803, 0.5061, 0.7498], ["O", 0.579, 0.3749, 0.7059], ["Al", 0.6641, 0.501, 0.9465], ["Al", 0.8755, 0.9455, 0.7606], ["Al", 0.3923, 0.5567, 0.6774], ["O", 0.7215, 0.9932, 0.8596], ["O", 0.1726, 0.9795, 0.8127], ["O", 0.9923, 0.9726, 0.6478], ["Al", 0.4049, 0.4634, 0.7864], ["O", 0.4407, 0.4802, 0.8682], ["O", 0.5059, 0.8573, 0.9083], ["Be", 0.1343, 0.7118, 0.7592], ["O", 0.1748, 0.337, 0.9644], ["Be", 0.7374, 0.4015, 0.7041], ["O", 0.703, 0.12, 0.8086], ["O", 0.4193, 0.1158, 0.9129], ["Al", 0.8415, 0.9963, 0.9471], ["O", 0.0457, 0.3334, 0.8128], ["O", 0.3335, 0.6985, 0.9634], ["O", 0.5003, 0.7713, 0.827], ["O", 0.3695, 0.2154, 0.7397], ["O", 0.1271, 0.3329, 0.6479], ["O", 0.3522, 0.3794, 0.6959], ["N", 0.4931, 0.488, 0.96], ["Be", 0.2083, 0.8607, 0.7158], ["Be", 0.6091, 0.5439, 0.8787], ["Be", 0.9064, 0.5852, 0.6674], ["O", 0.5025, 0.9986, 0.9622], ["Al", 0.6172, 0.01, 0.8883], ["O", 0.5313, 0.6926, 0.701], ["Al", 0.2135, 0.1794, 0.76], ["O", 0.4777, 0.0926, 0.6969], ["O", 0.1732, 0.3209, 0.7497], ["O", 0.5059, 0.0201, 0.6485], ["Al", 0.3202, 0.161, 0.8202], ["Be", 0.4809, 0.1631, 0.7289], ["O", 0.8317, 0.1777, 0.6491], ["N", 0.02, 0.5399, 0.6519], ["Be", 0.8523, 0.2875, 0.9149], ["O", 0.8803, 0.4241, 0.8983], ["Al", 0.0455, 0.0018, 0.6874], ["Al", 0.8862, 0.179, 0.7999], ["Be", 0.1615, 0.591, 0.716], ["Al", 0.5231, 0.6367, 0.844], ["Be", 0.6477, 0.8317, 0.6826], ["Al", 0.8168, 0.5283, 0.8842], ["O", 0.3008, 0.5487, 0.7928], ["O", 0.145, 0.281, 0.8639], ["O", 0.8736, 0.7284, 0.8073], ["O", 0.7068, 0.5021, 0.8535], ["Al", 0.0689, 0.2015, 0.8991], ["Be", 0.4065, 0.7242, 0.7957], ["Al", 0.3408, 0.014, 0.669], ["Be", 0.2773, 0.1112, 0.9258], ["O", 0.1824, 0.4809, 0.6966]]}, "definitions": "The barrier for holes is the channel's valence edge less the insulator's, and that for electrons is the insulator's conduction edge less the channel's. By our own rule, the glass's valence edge passes over one filled level for every 20 anions, which in oxides usually puts it 0.2 to 0.7 eV under the highest, and with nitrogen can put it further. Its conduction edge passes over up to as many empty levels that are spread over fewer than ten atoms.", "run_times": ["r²SCAN and HSE06 on the channel's crystal (8 atoms): 8 s on 16 vCPUs (Intel Xeon).", "melt, quench and vibrations of the glass with PET-MAD, 6 runs (134 atoms): 3,129 to 3,821 s each on 4 vCPUs (AMD EPYC).", "r²SCAN relaxation of the glass in the DFT code, 6 runs (134 atoms): 123 to 584 s each on 16 vCPUs (Intel Xeon).", "levels of the glass in the DFT code, once with HSE06 and twice with dielectric-dependent PBE0, 6 runs (134 atoms): 179 to 458 s each on 16 vCPUs (Intel Xeon).", "melt and quench of the insulator on the channel with PET-MAD, 10 runs (307 atoms): 661 to 3,464 s each on 16 vCPUs (AMD EPYC, Intel Xeon).", "r²SCAN relaxation of the stack in the DFT code, 10 runs (403 atoms): 183 to 529 s each on 16 vCPUs (Intel Xeon)."]}